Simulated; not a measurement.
{"formula": "Ba2Mn2Sb2O", "space_group": "P6_3/mmc", "property": "orbital make-up of the electronic states", "method": {"name": "r²SCAN+rVV10, with Löwdin's projections of the states", "program": "our DFT code", "known_error": "In our tests on 61 crystals, our DFT code and VASP agreed within 0.05 eV on a centre and 1 point on a share nine times in ten, but another choice of orbitals often changes a share by 10 to 60% of itself, and typically moves a centre by 0.1 eV, or by 0.3 for an early metal's d and 0.7 for a metal's p."}, "notes": ["Our DFT code projects the states on free atoms' orbitals, made orthogonal by Löwdin's method, and our own script averages over energy, so counts and shares are approximate.", "A shell's centre is the mean energy of the middle 80% of its filled states, over all its element's atoms, and its marks are the means around their 10% and 90% points. Its count includes its share of the bonds, so a formally empty shell has one too.", "What a shell has below the lowest energy that is counted, as in the 2s bands of N, O and F, is left out, so its count can be short.", "Energies are from the valence-band top, and states are counted down to −12 eV, or −17 for Ba 5p and Sb 5s. A shell may have gaps between its marks, so its centre is a mean and needn't be a level. Weight in a distant band can pull a mark far out, and the centre too.", "The shares of the highest filled and the lowest empty state are means over any states that are degenerate with them. Those within 0.3 eV can differ, since a flatter band nearby can outweigh that state.", "The rest of the states lies in shells that aren't named, such as most elements' outer s, or in no orbital, as between the atoms. Most metals' empty p shells aren't projected on, so their neighbours' counts and shares take in part of that weight.", "The empty d shell of Ba is projected on for the shares, and not for the counts.", "The d shell of Ba is wide enough to take in part of the neighbours' states, so its weight in the filled states can be too high.", "These states are calculated without spin–orbit coupling, which would split Ba 5p and Sb 5p.", "The remaining notes are on the crystal's structure and ground state.", "A non-collinear magnetic order, of which none was calculated, may be lower.", "Without a U, the gap in r²SCAN+rVV10 of a compound with moments on an open d shell can be several times too narrow.", "r²SCAN+rVV10 can choose the wrong magnetic order, or give one to a crystal that really has none."], "caution": "The crystal's structure or ground state is in some doubt; see the notes after the results.", "structure": {"cell": {"a": 4.703, "c": 19.81}, "sites": [["Ba", "2a", 0, 0, 0], ["Ba", "2b", 0, 0, 0.25], ["Mn", "4f", "1/3", "2/3", 0.1506], ["Sb", "4f", "1/3", "2/3", 0.6147], ["O", "2c", "1/3", "2/3", 0.25]], "relaxed_in": "r²SCAN+rVV10", "starting_structure": "a measured one from the Crystallography Open Database"}, "values": {"filled_shells": {"Ba 5p": {"electrons_per_atom": 6.0, "centre_eV": -12.95, "lower_mark_eV": -13.3, "upper_mark_eV": -12.1}, "Mn 3d": {"electrons_per_atom": 5.4, "centre_eV": -2.87, "lower_mark_eV": -4.3, "upper_mark_eV": -1.0}, "Sb 5s": {"electrons_per_atom": 1.7, "centre_eV": -8.48, "lower_mark_eV": -8.8, "upper_mark_eV": -7.1}, "Sb 5p": {"electrons_per_atom": 4.6, "centre_eV": -1.49, "lower_mark_eV": -3.3, "upper_mark_eV": -0.4}, "O 2p": {"electrons_per_atom": 5.2, "centre_eV": -3.81, "lower_mark_eV": -5.5, "upper_mark_eV": -1.7}}, "shares_within_0.3_eV_of_the_valence_band_top_percent": {"Sb 5p": 59, "Mn 3d": 22, "Ba 5d": 10, "O 2p": 4, "the rest": 4}, "shares_within_0.3_eV_of_the_conduction_band_bottom_percent": {"Ba 5d": 47, "Mn 3d": 35, "Sb 5p": 4, "the rest": 13}, "shares_of_the_highest_filled_state_percent": {"Sb 5p": 61, "Mn 3d": 28, "Ba 5d": 6, "O 2p": 1, "the rest": 4}, "shares_of_the_lowest_empty_state_percent": {"Ba 5d": 51, "Mn 3d": 29, "Sb 5p": 4, "Sb 5s": 1, "the rest": 14}}, "ground_state": {"method": "r²SCAN+rVV10", "program": "our DFT code", "energy_above_hull_meV_per_atom": 0, "magnetic_order": "antiferromagnetic"}, "notes_on_the_results": {"notes": ["The highest energy at which Ba 5p holds most of the states is −12.24 eV, and the next band begins 3.10 eV above that.", "The remaining notes are on the crystal's structure and ground state.", "In its magnetic order, a distortion strains the crystal by up to 0.4% and shifts atoms by up to 0.02 Å, which is averaged out in the structure that is given."]}, "run_times": {"this_property": ["Our DFT code, r²SCAN+rVV10 single point with density of states, 2 runs (28 atoms, 54 k-points, 252-point k-mesh for the density of states, spin-polarised): 95 s to 2.0 min each on 16 vCPUs (AMD EPYC).", "Of these, the runs added for the analysis of the shells (methods run: r²SCAN+rVV10) used 25 vCPU-minutes.", "Of these, the runs added for the analysis of the band edges (methods run: r²SCAN+rVV10) used 31 vCPU-minutes.", "A calculation may also rest on runs that weren't added for it."]}}